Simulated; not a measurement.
{"film": "amorphous In–Ga–Zn oxide (In:Ga:Zn = 1:3:6)", "defect": "one added H", "method": "Plane-wave PAW DFT in VASP 6.6.1, with the potentials In_d, Ga_d_GW, Zn, O and H, at 450 eV, in a periodic amorphous cell of about 72 metal atoms, made self-consistent at the one k-point (¼, ¼, ¼). Each run begins with a rough one in PBEsol, which in a charged cell gives a BRMIX warning, as it starts from neutral atoms. Every run is a single point at a structure that r²SCAN relaxed in our DFT code, in a cell that a learned potential had quenched. A defect's structure is a minimum from a search about one site. It needn't be the lowest there, nor its charge the stable one. The cell has one defect for about 100 O, and a uniform background cancels any charge. Its O are matched to the perfect film's by the least movement, which also names any vacant site, and a distance from the defect is from the nearest of that site and its H. The O K edge is the absorption of X-rays by one O's 1s electron, in the dipole approximation, as the mean of three polarisations. The cell is made self-consistent, without spin, with a whole 1s electron or half of one taken from that O and from the cell, in the meta-GGA r²SCAN or LAK. With that density held, the empty levels are found at four special k-points. A line's energy is its level, plus the cost in total energy of the whole hole in the same functional, plus one constant for each method, which puts crystalline ZnO's highest peak at 537.6 eV, the median of seven published spectra, which span 1.1 eV. Lines are Gaussians, 1 eV wide at half height, and there are no vibrations or excitations of a second electron. Everything is for 528 to 548 eV. The edge is where the cross-section first reaches 0.25 Mb, the mean energy is weighted by it, and a peak is a maximum that stands out by 3% of the highest. An initial-state shift is the depth of r²SCAN's 1s level with no hole, less the mean in the perfect cell. For that, the levels of the half of the atoms that lie furthest from the defect are aligned with the perfect cell's. The O is the hydroxyl's, or at a vacancy the one within 4 Å whose level the vacancy changes most, up or down. It's compared with the O at the same site of the perfect film. A film's spectrum would be the mean over all its O. The initial-state shifts aren't corrected for the charged defect's periodic images or background. In, Ga and Zn count as bonded to O within 2.65, 2.35 and 2.5 Å, and to H within 2.45, 2.2 and 2.25, and H to O within 1.3.", "film's_making": "The film is modelled by 8 cubic, periodic and stoichiometric cells of 154 atoms, with no surface and no hydrogen of their own. A learned potential cooled each from a melt, at 10 K/ps from 1,900 to 700 K, at no pressure. r²SCAN relaxed the cells to zero pressure, though a cube keeps a shear stress of about 1 GPa, and aged them: it put a vacancy (neutral, and +2) or a proton at each O, or a hydride beside each metal atom, relaxed, undid that and relaxed again, and kept any form that was over 0.04 eV lower with no O–O or metal–metal bond. A wider search can still find lower ones. A sputtered or ALD film isn't made so, and its structure may differ.", "known_errors": "At three sites in r²SCAN with a whole hole, a 3×3×3 mesh in place of the four k-points changed the cross-section by 1% on average, and moved the edge and peaks by at most 0.1 eV, though a faint peak can come or go. No larger cell was tried, and no second code has repeated a spectrum.", "lab_check": "Six measured peaks of crystalline β-Ga₂O₃, In₂O₃ and Mg(OH)₂ were compared with our nearest ones. On the scale that we had fixed beforehand, from the highest peaks of ZnO and MgO, r²SCAN's with a whole hole were 1.0 eV off on average, or 30% of the peaks' spacing, which misses our bar of 15%. That matched different peaks of MgO, so after seeing the spectra we set the scale here on ZnO alone. On it the miss is 0.5 eV (15%) with a whole hole in either functional, which is no fresh test. Half a hole does as well on the oxides, but gives no separate first peak in the hydroxide. The heights weren't checked, and we found no measured spectrum of a film like these or of a defect.", "series": "O K edges: added H atoms in amorphous In–Ga–Zn oxide (In:Ga:Zn = 1:3:6)", "cell": {"name": "cell 5, site 106", "atoms_with_no_defect": "In7 Ga21 Zn42 O84", "side_Å": 12.36, "film's_density_g/cm³": 5.44}, "charge": "+1", "hydrogen_is": "a hydroxyl", "atoms_within_4_Å_of_the_defect_or_described_below,_by_their_numbers_in_this_cell,_xyz_in_Å": "H 154: 0.00 0.00 0.00; O 79: 0.94 0.29 -0.04; O 115: -1.52 -1.06 -0.06; Zn 51: -1.59 -0.34 1.78; Zn 35: 0.94 1.81 -1.30; Zn 67: 1.71 -1.51 -0.92; O 133: -1.71 1.57 1.18; O 119: 0.17 -1.48 -2.32; O 130: 0.04 -0.92 2.60; In 2: 1.87 0.00 2.08; Ga 24: -0.91 -2.44 -1.10; Zn 69: -0.99 0.10 -2.76; Zn 38: -2.14 2.11 -0.73; O 136: -0.80 2.05 -2.19; Zn 46: -0.18 2.69 1.63; O 111: 2.39 -1.85 1.00; Zn 29: 0.67 -2.63 1.74; O 106: 0.36 -3.26 -0.08; O 113: 0.59 3.36 -0.11; Ga 14: -3.33 -0.62 -0.47; O 122: 1.34 1.99 2.71; O 94: -2.77 -0.56 -2.35; O 149: 3.25 -0.58 -1.66; Zn 41: 3.64 1.13 -0.79; O 139: -3.59 -0.55 1.47; O 99: 3.57 1.25 1.23", "about_this_form": ["The film doesn't go back once this defect is undone, so its changes include a lasting rearrangement."], "O": "atom 79", "is": "a hydroxyl's O", "neighbours_(and_how_many_O_each_metal_has)": "Zn at 1.98 Å (4 O), Zn at 2.15 Å (5 O), In at 2.33 Å (6 O); H at 0.983 Å", "from_the_defect_Å": 0.98, "in_the_perfect_film": "Zn at 1.92 Å (4 O), Zn at 2.03 Å (5 O), Zn at 2.08 Å (4 O), In at 2.24 Å (6 O)", "moved_from_there_Å": 0.18, "initial-state_shift_in_r²SCAN_eV": 0.78, "of_which_the_change_from_the_perfect_film_eV": 1.04, "absorption_in_the_perfect_film": {"cross-section_in_Mb_at_every_0.5_eV_from_528_eV": {"r²SCAN, whole hole": "0.00 0.00 0.00 0.00 0.00 0.01 0.06 0.15 0.30 0.49 0.69 0.89 0.98 0.89 0.74 0.71 0.76 0.84 0.92 1.00 1.04 0.89 0.71 0.64 0.58 0.48 0.38 0.34 0.32 0.30 0.27 0.26 0.28 0.31 0.32 0.32 0.34 0.35 0.35 0.35 0.37", "r²SCAN, half a hole": "0.00 0.00 0.00 0.00 0.01 0.05 0.12 0.22 0.34 0.46 0.66 0.89 0.96 0.85 0.78 0.78 0.83 0.91 1.00 1.17 1.24 1.12 1.04 0.96 0.81 0.63 0.52 0.46 0.41 0.36 0.33 0.33 0.35 0.36 0.37 0.38 0.39 0.38 0.38 0.40 0.40", "LAK, whole hole": "0.00 0.00 0.00 0.00 0.00 0.02 0.07 0.16 0.31 0.48 0.67 0.86 0.94 0.85 0.72 0.70 0.75 0.81 0.88 0.98 1.04 0.87 0.68 0.61 0.54 0.45 0.36 0.33 0.32 0.30 0.27 0.25 0.27 0.30 0.31 0.32 0.33 0.34 0.34 0.35 0.36"}, "peaks_in_eV_(and_Mb)": {"r²SCAN, whole hole": "534.0 (0.98), 537.9 (1.04)", "r²SCAN, half a hole": "533.9 (0.96), 537.9 (1.25)", "LAK, whole hole": "533.9 (0.94), 537.9 (1.04)"}, "edge_eV": {"r²SCAN, whole hole": 531.85, "r²SCAN, half a hole": 531.64, "LAK, whole hole": 531.82}, "mean_energy_eV": {"r²SCAN, whole hole": 538.32, "r²SCAN, half a hole": 538.53, "LAK, whole hole": 538.3}}, "absorption_with_the_defect": {"cross-section_in_Mb_at_every_0.5_eV_from_528_eV": {"r²SCAN, whole hole": "0.00 0.00 0.00 0.00 0.00 0.00 0.00 0.00 0.00 0.02 0.09 0.22 0.37 0.54 0.75 0.94 1.11 1.19 1.11 1.00 1.00 1.20 1.39 1.29 0.98 0.72 0.60 0.53 0.45 0.41 0.39 0.36 0.31 0.27 0.29 0.29 0.30 0.30 0.28 0.28 0.29", "r²SCAN, half a hole": "0.00 0.00 0.00 0.00 0.00 0.00 0.00 0.00 0.02 0.06 0.13 0.22 0.30 0.44 0.67 0.80 0.77 0.76 0.81 0.81 0.87 1.08 1.46 1.69 1.55 1.23 1.01 0.82 0.73 0.69 0.59 0.48 0.41 0.41 0.41 0.39 0.36 0.34 0.33 0.33 0.35", "LAK, whole hole": "0.00 0.00 0.00 0.00 0.00 0.00 0.00 0.00 0.00 0.02 0.08 0.19 0.33 0.50 0.71 0.93 1.15 1.25 1.13 1.00 0.96 1.13 1.34 1.29 1.00 0.74 0.58 0.52 0.45 0.41 0.39 0.36 0.32 0.28 0.27 0.28 0.29 0.29 0.28 0.28 0.29"}, "peaks_in_eV_(and_Mb)": {"r²SCAN, whole hole": "536.4 (1.19), 539.1 (1.40)", "r²SCAN, half a hole": "535.6 (0.80), 539.5 (1.70)", "LAK, whole hole": "536.4 (1.25), 539.2 (1.36)"}, "edge_eV": {"r²SCAN, whole hole": 533.61, "r²SCAN, half a hole": 533.71, "LAK, whole hole": 533.72}, "mean_energy_eV": {"r²SCAN, whole hole": 539.22, "r²SCAN, half a hole": 539.9, "LAK, whole hole": 539.23}}, "change_from_the_perfect_film_eV": {"edge": {"r²SCAN, whole hole": 1.77, "r²SCAN, half a hole": 2.06, "LAK, whole hole": 1.91}, "mean energy": {"r²SCAN, whole hole": 0.9, "r²SCAN, half a hole": 1.36, "LAK, whole hole": 0.93}}, "run_times": ["r²SCAN ground state, with core levels and field gradients, in VASP, 2 runs (154 to 155 atoms): 492 to 549 s each on 16 vCPUs (AMD EPYC).", "r²SCAN single point with a core hole, and its absorption at that density, in VASP, 2 runs (154 to 155 atoms): 1,951 to 2,578 s each on 16 vCPUs (AMD EPYC).", "r²SCAN single point with half a core hole, and its absorption at that density, in VASP, 2 runs (154 to 155 atoms): 1,325 to 1,811 s each on 16 vCPUs (Intel Xeon).", "LAK single point with a core hole, and its absorption at that density, in VASP, 2 runs (154 to 155 atoms): 1,443 to 1,566 s each on 16 vCPUs (Intel Xeon).", "LAK ground state, with core levels and field gradients, in VASP, 2 runs (154 to 155 atoms): 423 to 734 s each on 16 vCPUs (AMD EPYC)."]}